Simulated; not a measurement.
{"property": "adsorption energy", "adsorbate": "TiI4", "adsorbate_name": "titanium tetraiodide", "adsorbate_formula": "I4Ti", "surface": "TiN(111), with a full layer of NH in the places of the next N", "series": ["Adsorption of compounds of Ti on TiN(111), with a full layer of NH in the places of the next N, changing the ligands", "Adsorption of the compounds MI4 on TiN(111), with a full layer of NH in the places of the next N, changing the central atom M"], "definition": "The energy of the slab with one adsorbate, less those of the relaxed clean slab and the free adsorbate, so that a negative one means binding. It has no zero-point, thermal or spin–orbit term.", "method": "Plane-wave PAW DFT, with a dipole correction and Gaussian smearing of 0.2 eV, extrapolated to none. r²SCAN+rVV10 relaxed the slabs at a cutoff of 570 eV with a shifted 2×2 mesh, and their energies are single points with a shifted 3×3 mesh. rev-vdW-DF2 and vdW-DF2 each relaxed the lowest structure and its references again, with no search of its own (so a looser form may be lower in it) and with the slab scaled to its own lattice, at 510 eV (570 for vdW-DF2). The free adsorbate is in a box, at Γ with 0.01 eV of smearing. The DFT code's cutoffs are the middle of a smooth edge, and its single points have its search for lower electronic states. Its runs with the adsorbate are spin-polarised, with a free moment.", "slab": "The slab was cut from the bulk crystal, with 7 atomic layers, of which 4 are Ti. The lowest 3 are held at the bulk's places. A held layer of O covers its back. Its cell has 48 Ti, 48 N, 12 H and 12 O, and one adsorbate on one side, which is 1.08 per nm².", "search": "The learned potential PET-MAD with D3 and another learned potential proposed poses from 208 starts and 48 further moves. DFT took a few steps in 10 trials, and went on to relax 4. The search was for the whole molecule, and didn't look for its reactions, whose products may lie much lower. Starts were put in contact, so a barrier may lie between the gas and a structure here.", "known_errors": "This sort of face wasn't checked against measurements. On others r²SCAN+rVV10 mostly bound small adsorbates too strongly, with mean errors of 23% for atoms, radicals and CO on bare metals, 31% for other molecules there and 41% on bare conducting compounds. Against the RPA on its own structures, on Cu, Ru, Mo and TiN, r²SCAN+rVV10 bound molecules more strongly by 0.42 eV on average (44%, in 38 cases), and atoms and radicals by 0.45 eV (12%, in 17). rev-vdW-DF2 did so by 21% and 13%. In 70 random cases, two searches that were at least as thorough as this one differed by over 0.05 eV in five (by up to 1.2 eV, or about 50%), and in a sixth only one of them found a minimum with the molecule whole. So a lower structure is missed in a few per cent or more. In 25 cases, 1.3 to 2 times the area moved the energy by 0.02 eV on average (1%), and 0.19 at most. On ten metallic faces two more held layers moved CO's and O's energies by 0.06 eV on average (2%), and by 0.13 at most.", "notes": ["The full, ordered layer is an idealised ending."], "adsorption_energy_eV": {"r²SCAN+rVV10": -1.42, "rev-vdW-DF2": -1.1, "vdW-DF2": -1.12}, "log10_of_the_desorption_rate_per_s": {"about": "Only an estimate, which takes the binding energy for the barrier. Its prefactor of 1e16 per second is assumed, and could be off by two or three powers of ten. Each 0.1 eV of error in the energy is about another, and r²SCAN+rVV10 mostly binds too strongly, so the true rate is probably higher, and may lie outside the range. A reaction may come first.", "150 °C": {"r²SCAN+rVV10": -1, "range_over_the_functionals": [-1, 3]}, "300 °C": {"r²SCAN+rVV10": 4, "range_over_the_functionals": [4, 6]}}, "in_r²SCAN+rVV10": {"geometry": {"about": "A bond here is a distance within 0.4 Å of the sum of two covalent radii, or 0.3 Å with H.", "binding": "No atom of it is within bonding distance of the surface. It accepts 6 hydrogen bonds.", "hydrogen_bonds_ang": [{"surface N–H···I": 2.79}, {"surface N–H···I": 2.79}, {"surface N–H···I": 2.81}, {"surface N–H···I": 2.86}, {"surface N–H···I": 2.87}, {"surface N–H···I": 2.9}], "height_of_its_lowest_I_over_the_outermost_N_ang": 3.41, "its_most_changed_bonds_free_and_adsorbed_ang": {"I–Ti": [[2.542, 2.646], [2.542, 2.64], [2.542, 2.64], [2.542, 2.561]]}, "largest_move_in_the_slab_but_for_H_ang": {"N": 0.02}, "shortest_distance_to_its_periodic_images_ang": 6.05}, "parts_of_the_energy_eV": {"straining_the_slab": 0.06, "straining_the_adsorbate": 0.17, "between_its_periodic_images_without_the_slab": -0.02, "joining_the_two_in_those_shapes": -1.63}, "rVV10's_term_within_the_whole_eV": -0.51, "bader_charges_e": {"net_on_the_adsorbate's_atoms": -0.58, "at_its_closest_bonds_before_and_after": {"surface H (which had bonds to 1 N)": [0.35, 0.4], "adsorbate I (which had bonds to 1 Ti)": [-0.42, -0.57]}}, "dipole_of_the_free_adsorbate_debye": 0.01, "work_function_clean_and_covered_eV": [2.49, 5.07], "moments_muB": {"free_adsorbate": 0.0, "clean_slab": 0.0, "slab_with_the_adsorbate": 0.78, "of_which_on_the_adsorbate_by_hirshfeld": 0.77}, "vibrations": {"about": "Harmonic and unscaled. The slab is fixed. Modes against the surface are rough, and those under 100 cm⁻¹ aren't listed.", "free_per_cm": [330, 329, 329, 162], "adsorbed_per_cm": [312, 269, 263, 130], "change_of_zero_point_energy_on_adsorption_eV": -0.01}, "other_relaxed_structures": [{"binding": "No atom of it is within bonding distance of the surface. It accepts 6 hydrogen bonds.", "spin": "Unlike the main structure, this one was calculated without spin, and wasn't tested for a magnetic state."}, {"binding": "Its Ti is bonded to 2 N of the surface. It accepts 8 hydrogen bonds.", "closest_bonds": ["adsorbate Ti (which had bonds to 4 I) to surface N (which had bonds to 1 H and 3 Ti), 2.15 Å", "adsorbate Ti (which had bonds to 4 I) to surface N (which had bonds to 1 H and 3 Ti), 2.16 Å"], "spin": "Unlike the main structure, this one was calculated without spin, and wasn't tested for a magnetic state.", "energy_from_the_same_zero_eV": -0.96}], "structure": {"about": "In Å, from the slab's nearest atom, with z along the outward normal.", "cell_ang": [[10.347, 0.0, 0.0], [-5.174, 8.961, 0.0], [0.0, 0.0, 31.0]], "adsorbate": ["Ti 1.68 -0.02 3.32", "I 3.93 1.03 2.43", "I 1.52 -2.50 2.43", "I -0.37 1.37 2.40", "I 1.55 0.06 5.88"], "nearest_atoms_of_the_slab": ["H 0.00 0.00 0.00", "H 2.61 1.44 0.00", "H 2.55 -1.54 0.00", "H 0.01 2.89 0.01", "H 0.05 -2.97 0.01", "H 5.11 -0.01 0.01", "H -2.55 1.45 0.01", "H 2.58 -4.48 0.01", "H 5.15 2.93 0.01", "N 0.01 -0.03 -1.02", "N 2.59 1.47 -1.02", "N 2.59 -1.52 -1.02", "N 0.00 2.96 -1.01", "N 0.00 -3.01 -1.01", "N 5.18 -0.03 -1.01"]}}, "as_the_other_functionals_relaxed_it": {"rev-vdW-DF2": {"lattice_longer_by_percent": 0.1, "binding": "No atom of it is within bonding distance of the surface. It accepts 5 hydrogen bonds.", "distance_from_its_I_to_H_ang": 2.95}, "vdW-DF2": {"lattice_longer_by_percent": 2.5, "binding": "No atom of it is within bonding distance of the surface. It accepts 1 hydrogen bond.", "distance_from_its_I_to_H_ang": 2.96}}, "orbital_levels_from_the_vacuum_eV": {"about": "An empty level within 1.2 eV of the vacuum is left out.", "r²SCAN+rVV10": {"free_adsorbate": {"highest_filled": -7.0, "lowest_empty": -4.37}}}, "runs_below": "They are those on the slab with its adsorbate, and any that ran out of memory. The references' had like inputs, and are left out with their warnings. The first steps were stopped after six on purpose, which the DFT code can call a failure.", "run_times": ["relaxations with a learned potential, and not DFT (125 atoms): 24 s on one shared H100.", "search for poses with the learned potential PET-MAD-S 1.6.0 and D3 (125 atoms): 987 s on 16 vCPUs (AMD EPYC).", "r²SCAN+rVV10 first steps from several poses in the DFT code, 3 runs (125 atoms): 446 to 1,254 s each on 8 vCPUs (AMD EPYC, Intel Xeon).", "r²SCAN+rVV10 relaxation, 2 runs (125 atoms): 87 to 1,039 s each on 8 vCPUs (AMD EPYC, Intel Xeon).", "r²SCAN+rVV10 forces at displaced structures, for vibrations, in the DFT code (125 atoms): 5,571 s on 8 vCPUs (Intel Xeon).", "r²SCAN+rVV10 single point (125 atoms): 3,545 s on 16 vCPUs (Intel Xeon).", "run in the DFT code that needed more memory: 1,405 s on 16 vCPUs (AMD EPYC).", "r²SCAN+rVV10 single point (125 atoms): 726 s on 32 vCPUs (Intel Xeon).", "r²SCAN+rVV10 single point, 3 runs (125 atoms): 620 to 1,333 s each on 8 vCPUs (AMD EPYC, Intel Xeon).", "run in the DFT code that needed more memory, 3 runs: 348 to 560 s each on 8 vCPUs (AMD EPYC, Intel Xeon).", "rev-vdW-DF2 relaxation (125 atoms): 772 s on 8 vCPUs (Intel Xeon).", "rev-vdW-DF2 single point (125 atoms): 580 s on 16 vCPUs (Intel Xeon).", "vdW-DF2 relaxation (125 atoms): 723 s on 16 vCPUs (Intel Xeon).", "vdW-DF2 single point (125 atoms): 641 s on 16 vCPUs (AMD EPYC).", "r²SCAN+rVV10 forces at displaced structures, for vibrations, in the DFT code (125 atoms): 10,686 s on 16 vCPUs (Intel Xeon)."]}